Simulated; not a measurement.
{"subject": "A step of wet etching: the Ge–Ge bond of Ge(GeH₃)F₂–GeH₃, attacked in water by HO₂⁻, as an oxidant, with 3 further water molecules", "context": "The cluster is a free molecule that stands for one site of germanium, with no lattice to hold it. The etchant is met in the SC-1 clean. Clusters and etchants are crossed systematically, so this needn't be a workable etch, and one step's rate isn't a film's etch rate.", "cluster_smiles": "[F][Ge:1]([F])([GeH3])[GeH3:2]", "etchant_smiles": "[O-:3][OH:4]", "numbered_atoms": "1 is the centre, 2 leaves it, and 3 or an atom like it attacks, and parts from 4. Protons on N, O, S and halogens are free to move, so the names are of the starting forms.", "total_charge": -1, "method": {"search": "A learned potential (OrbMol-v2), with a correction for the solvent that we fitted to DFT, searched at random for the complexes, intermediates and saddles, with protons passing directly or by way of the other molecules. It kept only paths on which the named etchant breaks the named bond, though a water may bind the centre too, and which leave the cluster's other bonds whole. So an attack by another of the molecules, on another bond or on a capping group may be faster. Most of that search ran on a quicker network that we taught to copy the potential, which then refined the lowest. All structures are closed shells, so no path by way of radicals, or of the solid's own electrons and holes, was searched.", "structures_and_vibrations": "B3LYP-D4 in PySCF, in a C-PCM continuum of water with SMD's radii (but at least 2 Å for metals), then converged the lowest candidates, followed each saddle downhill to both its ends by relaxations in short steps, and gave the vibrations, by differences of its forces. Its basis is def2-SVP on H to F, and def2-TZVP on heavier atoms without the main groups' f functions, with diffuse functions on N, chalcogens and halogens. Every structure, vibration and energy here is from DFT or beyond. ", "energies": "Final energies are single points by PySCF, in the def2-TZVPD basis with density fitting, in SMD's continuum of water at 25 °C, with SMD18's radii for Br and I and at least 2 Å for each metal. Elements past Kr have def2's scalar-relativistic core potentials, and there is no other relativity, no spin–orbit coupling and no counterpoise correction. The second continuum is C-PCM, with 1.2 times the van der Waals radii (1.32 Å for H, and at least 2.4 Å for metals) and no surface tensions. The values in a vacuum are on the same structures. There most ions with two or more negative charges don't bind their last electrons, which only the basis holds in. CCSD(T) is a composite estimate of its basis limit in a vacuum, with ωB97M-V's solvation energy added: Hartree–Fock in quadruple zeta, MP2's correlation extrapolated from triple and quadruple zeta (both by PySCF), and Psi4's DLPNO-CCSD(T) less its local MP2 in triple zeta, with its normal cut-offs, but for a tight one on pairs and looser ones on triples. The bases are jun-cc-pV(n+d)Z for H, B to F and Al to Cl, cc-pwCVnZ for the d block, and aug-cc-pwCVnZ less its highest diffuse shell for the heavier p block, with core potentials from Cu on. The d block's outer cores and the heavier p block's d shells are correlated, and other cores are frozen. On 14 small reactions of ours, the local approximation was 0.014 eV (0.6% of their mean size) from canonical CCSD(T) on average, and at most 0.04 eV (3%), and bound every complex a little too weakly.", "charges_and_bond_orders": "Charges, Wiberg's bond orders (both in intrinsic atomic orbitals) and frontier levels are ωB97M-V's in SMD. Atoms are numbered by their lines in that point's own structure, and angles are in degrees.", "free_energies": "A free energy adds to each method's energy the zero-point and thermal terms of a rigid rotor and harmonic oscillator, with Grimme's free-rotor entropy for soft modes, at 1 mol/L. Each state is the lowest arrangement that was found for it, with no symmetry number or entropy of conformers, so values are for one bond. Changes of conformer and of hydrogen bonds, the moves of protons away from an intermediate's centre or within the reactants' and products' complexes, and a metal's uptake of water are all taken to be fast.", "barriers_and_rates": "The barrier is the largest rise in free energy along the path, from the separate reactants, their complex, or any intermediate that is reached before that rise's top. B3LYP-D4, with estimated thermal terms, judges which minima off the path are so reached. But where such a minimum seemed deep enough to raise the barrier, and its way in lay within about 30 kJ/mol of that top, ωB97M-V at 25 °C settles it for all methods. Every method's barrier is along the path that is lowest by ωB97M-V, which needn't be its own lowest. Rates are Eyring's, with no tunnelling or recrossing. The continuum is that of pure water at 25 °C at every temperature, which is a rough stand-in for a hot or concentrated bath, and its own entropy is counted in the energy. Bringing molecules together costs a gas's entropy here, so a barrier from the separate reactants probably grows too fast with temperature, by roughly 15 kJ/mol in 100 K, and these rates give no reliable activation energy."}, "known_errors": "These calculations missed their check against measurements, in every method. On 31 measured rates of molecules in water, ωB97M-V's barriers are 13 kJ/mol (17%) off on average, which is over a hundredfold in rate. It orders 49 of 53 clearly different pairs of molecules' rates rightly, but its differences are about as far off as the measured ones are large. Against 19 etch rates of Si, Ge and their compounds, each taken as one site's barrier, it's 27 kJ/mol (30%) off, and orders only 16 of 21 clear pairs rightly, so it doesn't predict selectivities. Its 22 activation energies are 30 kJ/mol (51%) too low on average. No molecule tested an oxidation, fluoride's attack on Si, or any bond of Si or Ge but Si–O, and nothing tested HfO₂, ZrO₂, a low-k film or any III–V compound but AlN. For bonds of Ge, ωB97M-V rightly makes SiGe slower than Si in TMAH, but with a barrier 40 kJ/mol (46%) too high. That of Ge in H₂O₂ is 57 (83%) too high, which wrongly makes it slower than Si there, though it really etches far faster. In our oxidations by peroxides, ωB97M-V is on average 14 kJ/mol (about 12% of the barrier) above CCSD(T) at 100 highest saddles whose O–O is over 1.7 Å, by up to 49, but on average level with it at 292 shorter ones. So a barrier with a long O–O is probably too high, and its choice between two mechanisms with unlike O–O lengths is unreliable. The products' complex is the lowest oxidised form that was found, which may lie further steps beyond the last saddle. In our own tests, three new searches in place of the one, with an earlier and less thorough way of following them up, moved 102 barriers by 4 kJ/mol (6%) on average, 13 of them by over 10, and by at most 26. Converging and vibrating the structures again in a triple-zeta basis on every atom moved 21 smaller cases' barriers by 1.2 kJ/mol (1.4%) on average, and by at most 4. The forces leave out the grid's response. Adding it, on a finer grid, moved 34 structures' free energies by 0.3 kJ/mol on average (0.4% of a typical barrier), and by at most 3.", "separate_reactants": {"about": "The zero of every level is the cluster alone at 1 mol/L, and the etchant together with its waters at 1 mol/L, each in the continuum. The etchant's waters are arranged as in a further search, for forms with fewer hydrogen bonds, whose softer vibrations lower the free energy. ", "cluster": {"centre": "Ge2", "centre's_charge": 1.03, "centre's_neighbours": [{"atoms": "Ge2–Ge5", "group": "GeH₃, which leaves", "length_ang": 2.455, "bond_order": 0.93, "charge": 0.29}, {"atoms": "Ge2–F1", "group": "F", "length_ang": 1.807, "bond_order": 0.6, "charge": -0.6, "hydrogen_bonds_accepted": 0, "angle_from_the_leaving_atom": 106}, {"atoms": "Ge2–F3", "group": "F", "length_ang": 1.807, "bond_order": 0.6, "charge": -0.6, "hydrogen_bonds_accepted": 0, "angle_from_the_leaving_atom": 107}, {"atoms": "Ge2–Ge4", "group": "GeH₃", "length_ang": 2.455, "bond_order": 0.93, "charge": 0.29, "angle_from_the_leaving_atom": 129}], "highest_filled_eV": -9.364, "lowest_empty_eV": 0.844}, "etchant_with_its_waters": {"molecules": "HO₂⁻ + 3 H₂O", "highest_filled_eV": -8.871, "imaginary_modes_counted_as_real_per_cm": ["54i"]}}, "mechanism": "oxidation in several steps", "lowest_path_found": [{"point": "the reactants' complex", "molecules": "Ge₃H₆F₂ + HO₂⁻ + 3 H₂O", "free_energy_at_25_C_kJ_per_mol": {"ωB97M-V": 25.8, "PBE0-D3(BJ)": 30.8, "r²SCAN-D4": 23.5, "LC-ωPBE-D3(BJ)": 31.8, "ωB97M-V in C-PCM": 20.0}, "energy_without_thermal_terms_by_ωB97M-V_kJ_per_mol": -39.9, "centre": "Ge2", "centre's_charge": 0.99, "centre's_neighbours": [{"atoms": "Ge2–Ge5", "group": "GeH₃, which leaves", "length_ang": 2.444, "bond_order": 0.93, "charge": 0.3}, {"atoms": "Ge2–F1", "group": "F", "length_ang": 1.841, "bond_order": 0.55, "charge": -0.63, "hydrogen_bonds_accepted": 0, "angle_from_the_leaving_atom": 103}, {"atoms": "Ge2–F3", "group": "F", "length_ang": 1.824, "bond_order": 0.57, "charge": -0.57, "hydrogen_bonds_accepted": 1, "angle_from_the_leaving_atom": 109}, {"atoms": "Ge2–Ge4", "group": "GeH₃", "length_ang": 2.447, "bond_order": 0.94, "charge": 0.3, "angle_from_the_leaving_atom": 134}]}, {"point": "held point 1", "what": "No lower saddle was found for this part, in which Ge2–O6 forms. In its place this is the structure relaxed with Ge2–O7 held apart, from which DFT falls to this part's other end when it's let go. But that descent doesn't close the held bond, and stops with those atoms still 2.92 Å apart.", "force_left_on_that_bond_eV_per_ang": 0.1, "free_energy_at_25_C_kJ_per_mol": {"ωB97M-V": 31.3, "PBE0-D3(BJ)": 35.2, "r²SCAN-D4": 28.5, "LC-ωPBE-D3(BJ)": 37.7, "ωB97M-V in C-PCM": 28.1}, "energy_without_thermal_terms_by_ωB97M-V_kJ_per_mol": -35.9, "centre": "Ge2", "centre's_charge": 1.0, "centre's_neighbours": [{"atoms": "Ge2–Ge5", "group": "GeH₃, which leaves", "length_ang": 2.447, "bond_order": 0.93, "charge": 0.3}, {"atoms": "Ge2–F1", "group": "F", "length_ang": 1.817, "bond_order": 0.59, "charge": -0.59, "hydrogen_bonds_accepted": 1, "angle_from_the_leaving_atom": 107}, {"atoms": "Ge2–F3", "group": "F", "length_ang": 1.817, "bond_order": 0.58, "charge": -0.61, "hydrogen_bonds_accepted": 0, "angle_from_the_leaving_atom": 106}, {"atoms": "Ge2–Ge4", "group": "GeH₃", "length_ang": 2.454, "bond_order": 0.93, "charge": 0.29, "angle_from_the_leaving_atom": 132}, {"atoms": "Ge2–O7", "group": "OH(O)", "length_ang": 4.257, "bond_order": 0, "charge": -0.5, "hydrogen_bonds_accepted": 0, "angle_from_the_leaving_atom": 59}], "other_imaginary_modes_counted_as_real_per_cm": ["4i"]}, {"point": "intermediate 1", "what": "an adduct", "molecules": "Ge₃H₇O₂F₂⁻ + 3 H₂O", "free_energy_at_25_C_kJ_per_mol": {"ωB97M-V": -13.3, "PBE0-D3(BJ)": -5.6, "r²SCAN-D4": -15.7, "LC-ωPBE-D3(BJ)": -6.7, "ωB97M-V in C-PCM": -27.6}, "energy_without_thermal_terms_by_ωB97M-V_kJ_per_mol": -93.4, "centre": "Ge2", "centre's_charge": 0.94, "centre's_neighbours": [{"atoms": "Ge2–Ge5", "group": "GeH₃, which leaves", "length_ang": 2.436, "bond_order": 0.94, "charge": 0.29}, {"atoms": "Ge2–F1", "group": "F", "length_ang": 2.238, "bond_order": 0.22, "charge": -0.66, "hydrogen_bonds_accepted": 2, "angle_from_the_leaving_atom": 81}, {"atoms": "Ge2–F3", "group": "F", "length_ang": 1.891, "bond_order": 0.47, "charge": -0.67, "hydrogen_bonds_accepted": 0, "angle_from_the_leaving_atom": 97}, {"atoms": "Ge2–Ge4", "group": "GeH₃", "length_ang": 2.439, "bond_order": 0.94, "charge": 0.29, "angle_from_the_leaving_atom": 134}, {"atoms": "Ge2–O7", "group": "O(O)", "length_ang": 1.868, "bond_order": 0.68, "charge": -0.49, "hydrogen_bonds_accepted": 1, "angle_from_the_leaving_atom": 115}]}, {"point": "saddle 1", "what": "Between the two ends of its descents, Ge5–O6 forms, Ge2–Ge5 breaks, O6–O7 breaks and H22 moves from O10 to O7.", "unstable_mode_per_cm": "503i", "that_mode_mostly_changes": ["O6–O7", "Ge5–O6"], "free_energy_at_25_C_kJ_per_mol": {"ωB97M-V": 70.2, "PBE0-D3(BJ)": 53.0, "r²SCAN-D4": 13.4, "LC-ωPBE-D3(BJ)": 96.6, "ωB97M-V in C-PCM": 58.1}, "energy_without_thermal_terms_by_ωB97M-V_kJ_per_mol": -2.0, "centre": "Ge2", "centre's_charge": 1.16, "centre's_neighbours": [{"atoms": "Ge2–Ge5", "group": "GeH₃(O), which leaves", "length_ang": 2.605, "bond_order": 0.6, "charge": 0.24}, {"atoms": "Ge2–F1", "group": "F", "length_ang": 1.885, "bond_order": 0.47, "charge": -0.6, "hydrogen_bonds_accepted": 2, "angle_from_the_leaving_atom": 151}, {"atoms": "Ge2–F3", "group": "F", "length_ang": 1.831, "bond_order": 0.54, "charge": -0.61, "hydrogen_bonds_accepted": 0, "angle_from_the_leaving_atom": 92}, {"atoms": "Ge2–Ge4", "group": "GeH₃", "length_ang": 2.453, "bond_order": 0.89, "charge": 0.25, "angle_from_the_leaving_atom": 108}, {"atoms": "Ge2–O6", "group": "O(Ge)(O)", "length_ang": 1.832, "bond_order": 0.71, "charge": -0.56, "hydrogen_bonds_accepted": 0, "angle_from_the_leaving_atom": 66}], "other_changing_bonds": [{"atoms": "Ge5–O6", "length_ang": 2.492, "bond_order": 0.24}, {"atoms": "O6–O7", "length_ang": 1.734, "bond_order": 0.68}]}, {"point": "the products' complex", "molecules": "Ge₃H₇O₂F₂⁻ + 3 H₂O", "free_energy_at_25_C_kJ_per_mol": {"ωB97M-V": -404.7, "PBE0-D3(BJ)": -382.3, "r²SCAN-D4": -399.7, "LC-ωPBE-D3(BJ)": -399.3, "ωB97M-V in C-PCM": -418.3}, "energy_without_thermal_terms_by_ωB97M-V_kJ_per_mol": -490.8, "centre": "Ge2", "centre's_charge": 1.39, "centre's_neighbours": [{"atoms": "Ge2–Ge5", "group": "GeH₃(O), which leaves", "length_ang": 3.221, "bond_order": 0, "charge": 0.81}, {"atoms": "Ge2–F1", "group": "F", "length_ang": 1.9, "bond_order": 0.45, "charge": -0.67, "hydrogen_bonds_accepted": 0}, {"atoms": "Ge2–F3", "group": "F", "length_ang": 1.965, "bond_order": 0.38, "charge": -0.64, "hydrogen_bonds_accepted": 1}, {"atoms": "Ge2–Ge4", "group": "GeH₃", "length_ang": 2.433, "bond_order": 0.9, "charge": 0.25}, {"atoms": "Ge2–O7", "group": "O(Ge)", "length_ang": 1.808, "bond_order": 0.72, "charge": -0.92, "hydrogen_bonds_accepted": 1}, {"atoms": "Ge2–O8", "group": "OH", "length_ang": 1.827, "bond_order": 0.7, "charge": -0.84, "hydrogen_bonds_accepted": 1}]}], "barrier": {"at_25_C_kJ_per_mol": {"ωB97M-V": 87.3, "PBE0-D3(BJ)": 66.3, "r²SCAN-D4": 49.0, "LC-ωPBE-D3(BJ)": 109.9, "ωB97M-V in C-PCM": 97.2}, "range_over_the_methods_kJ_per_mol": 60.9, "that_range_as_percent_of_ωB97M-V's_barrier": 70, "by_ωB97M-V_it_runs": "from intermediate 2, a side well that is reached more easily than that top, to saddle 1", "its_parts_by_ωB97M-V_kJ_per_mol": {"energy_in_a_vacuum": 87.6, "the_continuum": 7.2, "zero_point_energy": -8.7, "thermal_enthalpy": 0.7, "minus_T_times_entropy": 0.4}, "the_same_rise_by_the_structures'_B3LYP-D4_kJ_per_mol": 66.7}, "rates": [{"celsius": 25, "barrier_by_ωB97M-V_kJ_per_mol": 87.3, "log10_of_the_rate_per_second_with_1_mol_per_L_of_etchant": {"ωB97M-V": -2.5, "PBE0-D3(BJ)": 1.2, "r²SCAN-D4": 4.2, "LC-ωPBE-D3(BJ)": -6.5, "ωB97M-V in C-PCM": -4.2}, "log10_of_the_dilute_rate_constant_from_the_separate_reactants_by_ωB97M-V_L_per_mol_s": 0.5}, {"celsius": 80, "barrier_by_ωB97M-V_kJ_per_mol": 87.4, "log10_of_the_rate_per_second_with_1_mol_per_L_of_etchant": {"ωB97M-V": -0.1, "PBE0-D3(BJ)": 3.0, "r²SCAN-D4": 5.7, "LC-ωPBE-D3(BJ)": -3.4, "ωB97M-V in C-PCM": -1.5}}], "other_minima": [{"point": "intermediate 2", "what": "an adduct", "molecules": "Ge₃H₇OF₂⁻ + H₂O₂ + 2 H₂O", "free_energy_at_25_C_kJ_per_mol": {"ωB97M-V": -17.1, "PBE0-D3(BJ)": -13.3, "r²SCAN-D4": -20.4, "LC-ωPBE-D3(BJ)": -13.3, "ωB97M-V in C-PCM": -39.2}, "energy_without_thermal_terms_by_ωB97M-V_kJ_per_mol": -96.9, "centre": "Ge2", "centre's_charge": 1.0, "centre's_neighbours": [{"atoms": "Ge2–Ge5", "group": "GeH₃, which leaves", "length_ang": 2.439, "bond_order": 0.93, "charge": 0.26}, {"atoms": "Ge2–F1", "group": "F", "length_ang": 2.089, "bond_order": 0.3, "charge": -0.67, "hydrogen_bonds_accepted": 1, "angle_from_the_leaving_atom": 85}, {"atoms": "Ge2–F3", "group": "F", "length_ang": 1.908, "bond_order": 0.45, "charge": -0.68, "hydrogen_bonds_accepted": 0, "angle_from_the_leaving_atom": 96}, {"atoms": "Ge2–Ge4", "group": "GeH₃", "length_ang": 2.439, "bond_order": 0.93, "charge": 0.24, "angle_from_the_leaving_atom": 129}, {"atoms": "Ge2–O8", "group": "OH", "length_ang": 1.837, "bond_order": 0.7, "charge": -0.85, "hydrogen_bonds_accepted": 1, "angle_from_the_leaving_atom": 116}]}], "ways_into_side_wells": [{"from": "the reactants' complex", "to": "intermediate 2", "point": "held point 2", "what": "No lower saddle was found for this part, in which Ge2–O8 forms and H18 moves from O8 to O7. In its place this is the structure relaxed with Ge2–O8 held apart, from which DFT falls to the bonded side when it's let go.", "force_left_on_that_bond_eV_per_ang": 0.08, "free_energy_at_25_C_kJ_per_mol": {"ωB97M-V": 41.4, "PBE0-D3(BJ)": 43.7, "r²SCAN-D4": 39.6, "LC-ωPBE-D3(BJ)": 46.1, "ωB97M-V in C-PCM": 44.9}, "energy_without_thermal_terms_by_ωB97M-V_kJ_per_mol": -28.4, "centre": "Ge2", "centre's_charge": 0.99, "centre's_neighbours": [{"atoms": "Ge2–Ge5", "group": "GeH₃, which leaves", "length_ang": 2.456, "bond_order": 0.93, "charge": 0.3}, {"atoms": "Ge2–F1", "group": "F", "length_ang": 1.807, "bond_order": 0.61, "charge": -0.6, "hydrogen_bonds_accepted": 0, "angle_from_the_leaving_atom": 106}, {"atoms": "Ge2–F3", "group": "F", "length_ang": 1.832, "bond_order": 0.56, "charge": -0.56, "hydrogen_bonds_accepted": 2, "angle_from_the_leaving_atom": 105}, {"atoms": "Ge2–Ge4", "group": "GeH₃", "length_ang": 2.457, "bond_order": 0.93, "charge": 0.3, "angle_from_the_leaving_atom": 132}, {"atoms": "Ge2–O8", "group": "OH₂", "length_ang": 3.457, "bond_order": 0, "charge": -0.86, "hydrogen_bonds_accepted": 0, "angle_from_the_leaving_atom": 70}]}], "net_reaction": {"about": "That bond's reaction with the neutral reagent, between separate molecules in the continuum with no explicit water, each at 1 mol/L but for water, which is pure. The path's own products may differ from these, as by taking up water. Against eight measured equilibria, ωB97M-V's net reactions are 28 kJ/mol (109%) too favourable for the four in which HF replaces a borate's OH, and 6 (47%) off on average for the rest.", "smiles": "OO + [F][Ge]([F])([GeH3])[GeH3] >> O + [F][Ge]([F])([GeH3])[O][GeH3]", "free_energy_at_25_C_kJ_per_mol": {"ωB97M-V": -375.6, "PBE0-D3(BJ)": -359.0, "r²SCAN-D4": -369.3, "LC-ωPBE-D3(BJ)": -375.0, "CCSD(T)": -383.1, "ωB97M-V in C-PCM": -371.4}, "energy_without_thermal_terms_by_ωB97M-V_kJ_per_mol": -391.1}, "other_saddles_or_held_points": {"about": "These are the structures' own B3LYP-D4 energies, with no thermal terms, above the reactants' complex. None is on the paths above.", "list": [{"between": ["intermediate 2", "an adduct"], "is_a_saddle": true, "energy_kJ_per_mol": -4.9, "changing_bonds_ang": ["Ge–O 2.09", "O–H 1.31", "O–H 1.13"]}, {"between": ["the reactants' complex", "an adduct"], "is_a_saddle": false, "energy_kJ_per_mol": 11.2, "changing_bonds_ang": ["Ge–O 3.46"]}, {"between": ["the products' complex", "an intermediate with the bond broken and nothing in its place"], "is_a_saddle": true, "energy_kJ_per_mol": 28.8, "changing_bonds_ang": ["Ge–O 2.40", "O–O 1.64"]}, {"between": ["an intermediate with the bond broken and nothing in its place", "an adduct"], "is_a_saddle": true, "energy_kJ_per_mol": 37.6, "changing_bonds_ang": ["Ge–Ge 2.82", "Ge–O 2.66", "Ge–O 1.95"]}, {"between": ["an intermediate with the bond whole", "an intermediate with the bond broken and nothing in its place"], "is_a_saddle": true, "energy_kJ_per_mol": 47.0, "changing_bonds_ang": ["Ge–Ge 2.88"]}]}, "starts_in_the_search": 7914, "series": ["Ge–GeH₃, with F or GeH₃ on the centre, in which what changes is the number of GeH₃ groups on the centre", "Ge(GeH₃)–GeH₃, with H or F on the centre, in which what changes is the number of F groups on the centre", "Ge(GeH₃)–GeH₃, with OH or F on the centre, in which what changes is the number of F groups on the centre", "MF₂ with two M′H₃ groups, one of which leaves, in which what changes is the elements M and M′", "Ge(GeH₃)F₂–GeH₃ with each etchant"], "structures_ang": {"the separate cluster": ["F -1.348 -1.627 0.920", "Ge -0.635 -0.184 0.097", "F -2.189 0.603 -0.383", "Ge 0.339 1.225 1.854", "Ge 0.407 -1.009 -1.967", "H 1.522 0.460 2.466", "H 0.814 2.527 1.192", "H -0.747 1.502 2.905", "H 0.814 0.211 -2.806", "H 1.641 -1.832 -1.566", "H -0.620 -1.877 -2.711"], "the reactants' complex": ["F 3.032 -1.843 -0.917", "Ge 1.825 -0.866 0.071", "F 0.620 -0.804 -1.298", "Ge 1.049 -2.514 1.705", "Ge 2.922 1.310 0.248", "O -2.160 0.466 -0.253", "O -2.136 -0.907 -0.763", "O -0.741 1.720 -2.126", "O -4.610 1.293 -0.748", "O -0.017 0.582 1.184", "H 1.139 -1.880 3.102", "H 1.942 -3.764 1.621", "H -0.409 -2.864 1.367", "H 4.348 1.201 -0.324", "H 2.973 1.699 1.733", "H 2.098 2.329 -0.552", "H -1.195 -1.018 -1.010", "H 0.038 1.142 -2.136", "H -1.322 1.294 -1.428", "H -3.671 0.975 -0.569", "H -4.601 1.578 -1.674", "H -0.227 0.337 2.096", "H -0.898 0.535 0.673"], "held point 1": ["F -2.116 -0.356 -1.500", "Ge -2.060 -0.452 0.313", "F -3.860 -0.385 0.554", "Ge -1.246 1.724 1.102", "Ge -1.404 -2.738 0.887", "O 0.997 -0.598 0.176", "O 2.019 -1.653 0.128", "O 2.497 1.459 0.746", "O 2.049 2.376 -1.880", "O 0.635 0.004 -2.321", "H -2.485 2.567 1.452", "H -0.377 1.504 2.348", "H -0.446 2.379 -0.030", "H -2.679 -3.581 1.070", "H -0.598 -2.692 2.193", "H -0.556 -3.301 -0.264", "H 1.505 -2.438 -0.128", "H 2.024 1.982 1.410", "H 1.894 0.658 0.570", "H 1.498 1.604 -2.147", "H 2.261 2.173 -0.941", "H -0.334 0.018 -2.395", "H 0.783 -0.252 -1.345"], "intermediate 1": ["F -0.894 -0.163 0.703", "Ge -0.358 0.302 -1.419", "F 0.088 0.752 -3.201", "Ge -0.548 -2.109 -1.736", "Ge -1.958 2.101 -1.048", "O 1.531 2.020 -0.391", "O 1.371 0.637 -0.798", "O 0.191 -2.146 2.027", "O 2.612 -1.100 1.010", "O 0.514 1.576 2.065", "H 0.614 -2.805 -1.007", "H -1.886 -2.591 -1.148", "H -0.493 -2.449 -3.238", "H -3.358 1.467 -0.945", "H -1.640 2.842 0.261", "H -1.935 3.091 -2.229", "H 1.239 1.979 0.563", "H 0.060 -1.946 2.966", "H -0.281 -1.418 1.542", "H 1.837 -1.528 1.434", "H 2.204 -0.469 0.377", "H 1.158 1.066 2.579", "H -0.066 0.893 1.634"], "saddle 1": ["F 0.012 -1.837 -0.998", "Ge 1.162 -0.960 0.212", "F 2.431 -2.209 -0.218", "Ge 1.450 1.151 -1.003", "Ge 2.152 -0.659 2.603", "O -0.033 -1.261 1.567", "O -1.702 -1.553 1.193", "O -2.287 1.699 -1.765", "O -1.753 -0.813 -2.867", "O -2.001 1.106 0.885", "H 2.957 1.456 -1.050", "H 0.876 1.046 -2.424", "H 0.723 2.241 -0.197", "H 1.567 0.532 3.390", "H 2.164 -1.911 3.503", "H 3.634 -0.313 2.281", "H -1.542 -1.935 0.310", "H -1.521 2.248 -1.990", "H -2.179 1.503 -0.799", "H -1.957 0.081 -2.510", "H -1.107 -1.178 -2.232", "H -1.918 0.118 0.988", "H -1.125 1.449 1.119"], "the products' complex": ["F -0.491 0.483 -2.842", "Ge 0.328 0.620 -1.132", "F 1.192 0.560 0.631", "Ge 1.350 2.796 -1.506", "Ge -1.759 1.130 1.267", "O 0.548 -3.047 0.266", "O -1.284 0.421 -0.339", "O 1.164 -0.972 -1.455", "O -2.103 -2.248 -0.319", "O 1.157 -1.387 2.444", "H 2.878 2.643 -1.410", "H 0.865 3.757 -0.407", "H 0.968 3.350 -2.890", "H -3.286 1.285 1.157", "H -1.380 0.140 2.379", "H -1.058 2.487 1.433", "H 0.816 -2.359 -0.389", "H 0.943 -1.251 -2.358", "H 0.731 -2.606 1.125", "H -1.240 -2.649 -0.074", "H -1.883 -1.292 -0.385", "H 1.163 -0.634 1.804", "H 0.380 -1.225 3.000"], "intermediate 2": ["F 0.525 -0.662 -1.730", "Ge -0.999 0.528 -0.937", "F -2.408 1.524 -0.123", "Ge 0.718 2.242 -0.691", "Ge -2.260 -0.113 -2.925", "O 2.040 -2.222 -0.392", "O 1.171 -2.399 0.749", "O -1.088 -0.650 0.470", "O 2.097 -0.619 2.518", "O -0.314 0.637 2.726", "H 0.178 3.515 -0.007", "H 1.877 1.678 0.157", "H 1.276 2.630 -2.076", "H -2.367 -1.651 -2.993", "H -3.683 0.484 -2.926", "H -1.522 0.378 -4.188", "H 1.564 -1.775 1.426", "H -0.365 -1.311 0.431", "H 1.496 -1.600 -0.963", "H 1.255 -0.128 2.705", "H 2.359 -1.010 3.366", "H -0.691 0.173 1.932", "H -0.860 0.349 3.473"], "held point 2": ["F -2.630 0.995 -1.970", "Ge -0.985 0.485 -1.421", "F -1.567 -0.696 -0.146", "Ge -0.057 2.408 -0.204", "Ge -0.063 -0.916 -3.215", "O 0.472 -2.280 1.026", "O 1.440 -1.243 1.397", "O 2.349 -0.190 -0.805", "O -2.152 0.519 2.387", "O 0.374 0.034 3.343", "H -1.239 3.293 0.221", "H 0.725 1.893 1.007", "H 0.861 3.154 -1.184", "H 1.063 -0.128 -3.898", "H -1.205 -1.212 -4.202", "H 0.464 -2.207 -2.575", "H 2.572 -0.929 -1.389", "H 1.987 -0.623 0.041", "H -0.257 -1.768 0.625", "H -2.096 0.116 1.504", "H -1.257 0.350 2.774", "H 0.389 -0.559 4.108", "H 0.813 -0.497 2.575"]}, "run_times": ["search by a learned potential (OrbMol-v2) plus a model of solvation, 5 runs (11 to 23 atoms): 63 to 1,362 s each on 16 vCPUs (AMD EPYC).", "convergence of saddles, with the descents to their ends, by B3LYP-D4 in C-PCM water, in PySCF, 10 runs (23 atoms): 266 to 1,614 s each on 8 vCPUs (AMD EPYC, Intel Xeon).", "relaxation of the lowest candidates by B3LYP-D4 in C-PCM water, in PySCF, 4 runs (23 atoms): 419 to 494 s each on 8 vCPUs (AMD EPYC, Intel Xeon).", "vibrations by B3LYP-D4 in C-PCM water, in PySCF, 9 runs (11 to 23 atoms): 109 to 1,117 s each on 16 vCPUs (AMD EPYC, Intel Xeon).", "def2-TZVPD single points in PySCF, in four functionals in SMD water, and in ωB97M-V also in C-PCM and a vacuum, 13 runs (3 to 23 atoms): 18 to 1,189 s each on 4 vCPUs (AMD EPYC, Intel Xeon).", "relaxation of the lowest candidates by B3LYP-D4 in C-PCM water, in PySCF, 6 runs (3 to 12 atoms): 17 to 394 s each on 4 vCPUs (AMD EPYC).", "vibrations by B3LYP-D4 in C-PCM water, in PySCF, 4 runs (3 to 12 atoms): 7 to 170 s each on 4 vCPUs (AMD EPYC).", "search by a learned potential (OrbMol-v2) plus a model of solvation, with no result as it stopped with an error: 42 s on 16 vCPUs (Intel Xeon).", "search by a learned potential (OrbMol-v2) plus a model of solvation, 2 runs (3 to 4 atoms): 10 to 60 s each on 4 vCPUs (AMD EPYC)."]}